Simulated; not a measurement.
{"formula": "MgMn2(PO4)2", "space_group": "C2/c", "property": "relaxed structure and formation energy", "method": {"name": "r²SCAN+U (U = 1.7 eV on Mn)", "program": "dft", "known_error": "On oxides and halides with a U in our tests, it missed measured formation enthalpies by 0.03 eV per atom and volumes by 1% on average. Its competing phases and elements may have used any of our builds. Put on one zero, their energies agreed within 0.13 meV per atom in nine of ten, but about one magnetic run in fifty ended in another state."}, "notes": ["The hull is built from a list of measured and predicted phases of these elements, in the same method. Most of those were relaxed by a learned potential and then loosely by DFT, which in a few left the potential's cell as it was.", "The energies of the metals with a U, and of O₂, F₂ and Cl₂, each have a shift that is fitted to measured formation enthalpies.", "A label such as Mn1 counts that element's sites, in the structure's order.", "The formation energy is relative to hcp Mg, Mn's fitted energy, black P (measured enthalpies usually start from red P or else from white P, which lies higher) and O₂'s fitted energy.", "Its gap is called direct or indirect in the zone of the magnetic cell, which is twice as large as the crystal's primitive cell and folds its bands.", "In our tests on oxides of divalent Mn or Ni, the gap in r²SCAN with a U was mostly too narrow, by up to 1.8 eV.", "r²SCAN+U can choose the wrong magnetic order, or give one to a crystal that really has none."], "values": {"formation_energy_eV_per_atom": -2.567, "energy_above_hull_meV_per_atom": 36, "band_gap_eV": 3.74, "gap_is_direct": false, "least_direct_gap_eV": 3.76, "density_g_per_cm3": 3.56, "volume_Å3_per_atom": 11.63, "magnetic_order": "antiferromagnetic", "kind_of_order_is_decided_in_this_method": true, "net_moment_μB_per_formula_unit": 0.0, "dimensions_of_bonding": 3, "is_polar": false, "nearest_neighbours_Å": {"P–O": 1.52, "Mn–O": 2.02, "Mg–O": 2.08}, "neighbours": {"Mg": "7 O (5 at 2.08 to 2.17 and 2 at 2.76 to 2.86 Å)", "Mn1": "6 O (2 at 2.09, 2 at 2.24 and 2 at 2.38 Å) [MnO₆ octahedron, uneven bonds, angles 79 to 101°]", "Mn2": "4 O (2 at 2.02 and 2 at 2.03 Å) [MnO₄, with angles of 97, 101, 112 and 135°]", "Mn3": "7 O (5 at 2.10 to 2.26 and 2 at 2.68 to 2.78 Å) [1 more O at 3.27 Å]", "P1 and P2": "4 O at 1.52 to 1.55 Å", "O1 and O2": "1 P at 1.54 to 1.55 Å and 2 Mn at 2.03 to 2.26 Å", "O3": "1 P at 1.52 Å, 1 Mn at 2.02 Å (P–O–Mn 122°) and 1 Mg at 2.86 Å", "O4": "1 P at 1.55 Å and 3 Mn (1 at 2.24, 1 at 2.38 and 1 at 2.78 Å)", "O5 and O7": "1 P at 1.54 to 1.55 Å, 1 Mg at 2.08 to 2.09 Å and 1 Mn at 2.12 to 2.24 Å", "O6": "1 P at 1.54 Å and 2 Mg at 2.09 and 2.14 Å", "O8": "1 P at 1.55 Å, 2 Mn at 2.10 and 2.68 Å and 1 Mg at 2.17 Å"}, "shortest_distances_of_other_pairs_Å": {"Mn–P": 2.89, "Mg–P": 2.99, "Mn–Mn": 3.26, "Mg–Mn": 3.59, "Mg–Mg": 3.7}, "lowest_mixture_of_other_formulas": [{"formula": "Mn3(PO4)2", "space_group": "P2_1/c", "share_of_atoms": 0.667, "formation_energy_eV_per_atom": -2.431, "structure_is_from": "the Materials Project"}, {"formula": "Mg3(PO4)2", "space_group": "P2_1/c", "share_of_atoms": 0.333, "formation_energy_eV_per_atom": -2.946, "structure_is_from": "the Materials Project"}], "energy_above_that_mixture_meV_per_atom": 36}, "structure": {"cell": {"a": 15.958, "b": 4.908, "c": 17.162, "beta": 115.89}, "sites": [["Mg", "8f", 0.2381, 0.0783, 0.165], ["Mn", "4a", 0, 0, 0], ["Mn", "4e", 0, 0.6857, 0.25], ["Mn", "8f", 0.1328, 0.433, 0.9618], ["P", "8f", 0.1016, 0.469, 0.6331], ["P", "8f", 0.1579, 0.0517, 0.3789], ["O", "8f", 0.0123, 0.4733, 0.6466], ["O", "8f", 0.0793, 0.3486, 0.0528], ["O", "8f", 0.1082, 0.054, 0.7866], ["O", "8f", 0.1025, -0.0101, 0.9329], ["O", "8f", 0.1224, 0.1783, 0.6121], ["O", "8f", 0.187, 0.4151, 0.211], ["O", "8f", 0.1821, 0.358, 0.3817], ["O", "8f", 0.2472, 0.1245, 0.9215]], "relaxed_in": "r²SCAN+U (U = 1.7 eV on Mn)", "before_relaxation": {"source": "a calculated one from the Materials Project", "space_group": "C2/c", "cell": {"a": 16.118, "b": 5.122, "c": 17.012, "beta": 115.73}, "sites": [["Mg", "8f", 0.2313, 0.0568, 0.1534], ["Mn", "4a", 0, 0, 0], ["Mn", "4e", 0, 0.7309, 0.25], ["Mn", "8f", 0.1338, 0.4288, 0.9666], ["P", "8f", 0.1013, 0.4683, 0.6382], ["P", "8f", 0.1579, 0.0532, 0.3824], ["O", "8f", 0.0088, 0.4612, 0.6466], ["O", "8f", 0.0855, 0.3288, 0.0639], ["O", "8f", 0.1026, 0.0029, 0.7855], ["O", "8f", 0.104, 0.0042, 0.9379], ["O", "8f", 0.119, 0.1965, 0.6068], ["O", "8f", 0.1851, 0.4467, 0.2214], ["O", "8f", 0.1921, 0.3417, 0.3987], ["O", "8f", 0.2419, 0.1401, 0.9164]]}}, "notes_on_the_results": {"notes": ["DFT reaches this structure both by itself and after a learned potential has taken the relaxation's first steps. No distortion of lower symmetry was looked for, except any that an order of spins or orbitals brings, so the crystal may be unstable against one.", "Through its 7 O, Mg shares edges with 3 Mn and 2 P, and corners with 2 Mg, 1 Mn and 3 P. Through its 6 O, Mn1 shares edges with 2 Mg and 2 Mn, and corners with 2 Mn (Mn–O–Mn 92°) and 6 P. Through its 4 O, Mn2 shares corners with 2 Mg, 2 Mn (Mn–O–Mn 103°) and 4 P. Through its 7 O, Mn3 shares edges with 2 Mg, 2 Mn and 2 P, and corners with 4 Mn and 3 P. Through its 4 O, P1 shares an edge with 1 Mg, and corners with 2 Mg and 5 Mn. Through its 4 O, P2 shares edges with 1 Mg and 2 Mn, and corners with 1 Mg and 3 Mn.", "Another structure of this formula, one from the Materials Project in space group P-1, lies 2 meV per atom below the crystal, which counts as a tie, and its volume is about 4% larger.", "Occupations of the d shells' natural orbitals, out of 1 for each spin, with U = 1.7 eV on Mn: Mn1, majority 1.00 × 3, 0.99 × 2 and minority 0.09, 0.06, 0.03, 0.02 × 2; Mn2, majority 1.00, 0.99 × 3, 0.98 and minority 0.09, 0.07, 0.05, 0.04, 0.03; Mn3, majority 1.00 × 3, 0.99 × 2 and minority 0.09, 0.06, 0.03 × 2, 0.02."]}, "run_times": {"relaxation_and_ground_state": ["The learned potential PET-OMat, first guess at the structure, which DFT may not use (52 atoms): 19 s on 4 vCPUs (AMD EPYC).", "r²SCAN+U single point, 49 runs (spin-polarised): from 8 s (52 atoms, 15 k-points, light settings) to 1.8 min (104 atoms, 50 k-points) on 16 vCPUs, summing to 17 min.", "r²SCAN+U relaxation, 2 runs (52 atoms, spin-polarised): 25 s (15 k-points, 7 steps) and 34 s (25 k-points, 5 steps) on 16 vCPUs (AMD EPYC).", "r²SCAN+U single point with band energies, 2 runs (104 atoms, 50 k-points, spin-polarised): 2.5 min (bands at 33 k-points) and 5.7 min (bands at 82 k-points) on 16 vCPUs (AMD EPYC).", "Together these used 6.9 vCPU-hours."]}}